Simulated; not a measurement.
{"what": "Modifying a surface, as before an etch: added O, on bare Ru(10-10)", "coverage": "2 O atoms in the cell, which is 2.2 per nm², or 1/4 for each (1×1) cell of the unreconstructed face", "series": "The coverage changes, through 1, 2, 4, 6, 8, 12, 16 and 24 in the cell.", "method": "Plane-wave PAW DFT in our DFT code, with a smooth cutoff centred on 570 eV, a shifted 3×4 mesh, a dipole correction, and Gaussian smearing of 0.2 eV, extrapolated to zero. Slabs and gases were relaxed in r²SCAN+rVV10. RPBE and rev-vdW-DF2 are single points on the r²SCAN+rVV10 structures and lattice, and of those only rev-vdW-DF2 has dispersion. The cell keeps the untreated lattice, so a modified layer can be strained. Energies have no zero-point, thermal or spin–orbit terms, and none is a barrier. Each slab's energy had a search for lower electronic states, spin-polarised ones included. Each gas is the lowest of a few shapes, in each functional's own lowest spin, which needn't be the measured ground state.", "starting_surface": "Ru₆₄, over 91.7 Å². The slab was cut from the bulk crystal, with 8 atomic layers. The lowest 2 are held at the bulk's places.", "search": "Basin hopping with short anneals, on the learned potentials PET-MAD-XS and PET-MAD-S (1.6), which have no spin, tried 8,117 structures, with the added atoms on the surface, in its bonds and beneath it. The lowest structures with other added elements were also tried here, first on a learned potential. The surface's own atoms could move, but none was added or lost. A structure didn't count if a molecule had come off, if two like added atoms had bonded, if one lay among the held atoms, or if it stood over 6 Å above the starting top. DFT calculated 16 of them and relaxed 4, with PET-MAD-S choosing the optimiser's steps. The lowest in this cell needn't be the real surface's form, nor one that it can reach.", "known_errors": "This kind's check against measurements passed for structures, and missed for energies and levels. In r²SCAN+rVV10, 25 bond lengths of adatoms on metals, Si and Ge were off by a mean 1.3% (0.03 Å), and the commonest site was right in all 30 layers, though for I on Ni(100) the lowest structure was a rebuilt one, and not the measured overlayer. It overbound H, O, Cl and I on metals by a mean 12% of the bond to the free atom (0.41 eV in 14 cases, against a mark of 8%), and by 28% in the four with a halogen. On those 14, rev-vdW-DF2 erred by 12% and RPBE by 5%. They take the lowest calculated coverage, which can be below the measured one. In r²SCAN+rVV10, eight changes of a work function, ionisation energy or electron affinity were off by a mean 38% (0.51 eV, against a mark of 25%), and 11 of 12 measured signs were right. The largest error was 87% (2.6 eV), for O on diamond, where the search found a rebuilt layer that the real surface needn't have. Against nine measured enthalpies of reactions among main-group gases, the bare electronic energies were off by a mean 2% (0.16 eV) in r²SCAN+rVV10, 8% in RPBE, 5% in rev-vdW-DF2 and 2% in HSE06. Against four of tungsten's fluorides, which also lack spin–orbit coupling, r²SCAN+rVV10 overbound by a mean 7% (0.9 eV). Removal energies haven't been checked against measurements, and aren't etch rates. They can jump by several eV between coverages, with how well the hole heals. Of about 1,600 whose remaining atoms another calculation also reached, a fifth were over 10% lower with the rest in its lowest known form. RPBE's removal energies can be far below the others'. In one test each on Si, TiN and HfO₂, relaxing the slabs in RPBE at its own volume raised them by 1, 5 and 19% (up to 0.65 eV), which closed under a fifth of that difference. A second search, twice as hard and from another seed, ended over 0.05 eV a cell above or below the first in 3 of 78 plain overlayers, and in 33 of 76 rebuilt layers. Those 33 differed by a median 3% of the mean reaction energy (0.04 eV), and four by over 10%. On the same structures and one k-point, VASP differed from our DFT code by a mean 0.7% in both 173 reaction energies (0.01 eV) and 100 removal energies (0.03 eV).", "doubts": ["Some of these results are doubtful; see the notes after them."], "lowest_structure_in_r²SCAN+rVV10": "The added atoms lie on the surface, and break none of its back bonds.", "reaction_energies_eV (negative is downhill)": [{"reaction": "1/2 O₂(g) → O(surface)", "mean_from_the_starting_surface": {"r²SCAN+rVV10": -2.92, "RPBE": -2.41, "rev-vdW-DF2": -2.89}, "methods_on_its_sign": "they agree", "mean_from_1_to_2_in_the_cell": {"r²SCAN+rVV10": -2.97, "RPBE": -2.44, "rev-vdW-DF2": -2.93}}, {"reaction": "O(g) → O(surface)", "mean_from_the_starting_surface": {"r²SCAN+rVV10": -5.75, "RPBE": -5.3, "rev-vdW-DF2": -5.97}, "methods_on_its_sign": "they agree"}, {"reaction": "H₂O(g) → O(surface) + H₂(g)", "mean_from_the_starting_surface": {"r²SCAN+rVV10": -0.44, "RPBE": -0.05, "rev-vdW-DF2": -0.47}, "methods_on_its_sign": "they agree"}], "taking_off_an_atom": {"about": "The energy to take one atom of the surface into the gas, alone or with ligands from within 5 Å. PET-MAD-S ranked up to 12 unlike atoms that have enough within that reach, mostly with only their own and the nearest others, and DFT relaxed what the easiest of those left behind. That had no further search, so each value is an upper bound on its reaction's energy in this cell. A lone atom was taken from a modified site. Bonds and moves are net changes, since a like atom can drop into the hole. Only these products were tried.", "from_this_surface": [{"leaves_as": "Ru(g)", "its_unpaired_electrons_in_r²SCAN+rVV10": 4, "energy_eV": {"r²SCAN+rVV10": 7.89, "RPBE": 6.86, "rev-vdW-DF2": 8.23}, "methods_on_the_sign": "they agree", "bonds_cut": {"Ru–Ru": 8, "Ru–O": 1}, "atoms_tried": 3, "largest_move_of_the_rest_Å": 0.22, "doubts": ["Some of these results are doubtful; see the notes after them."], "notes_on_the_results": {"doubts": ["It's magnetic in r²SCAN+rVV10 (11.8 μB over all atoms) but hardly or not at all in RPBE, so that may be r²SCAN's known excess of magnetism."]}}], "from_the_starting_surface": [{"leaves_as": "Ru(g)", "its_unpaired_electrons_in_r²SCAN+rVV10": 4, "energy_eV": {"r²SCAN+rVV10": 7.91, "RPBE": 6.92, "rev-vdW-DF2": 8.22}, "methods_on_the_sign": "they agree", "bonds_cut": {"Ru–Ru": 8}, "atoms_tried": 3, "largest_move_of_the_rest_Å": 0.07, "doubts": ["Some of these results are doubtful; see the notes after them."], "notes_on_the_results": {"doubts": ["It's magnetic in r²SCAN+rVV10 (13.0 μB over all atoms) but hardly or not at all in RPBE, so that may be r²SCAN's known excess of magnetism.", "In r²SCAN+rVV10 the program warned of: unconfirmed state.", "In RPBE the program warned of: unconfirmed state.", "In rev-vdW-DF2 the program warned of: unconfirmed state."]}}]}, "the_modified_layer": {"about": "All in r²SCAN+rVV10, as means over each group. For the surface's own atoms, two numbers are the values before and after the modification. Bonds are judged by distance. A back bond joins two of the starting surface's atoms, other than H and terminal groups, and counts as broken once it's 25% longer or another atom has gone into it. ICOHP (more negative for a stronger covalent bond, and not a bond energy) and the bond order ICOBI come from our DFT code's own, still provisional projection, and compare only between bonds of the same elements. Bader's charges are left out where their basins are in doubt. Löwdin's depend on the projection, and show only trends.", "added_atoms": [{"atoms": "2 O, bonded to 3 Ru", "height_over_those_Å": 1.25, "Bader_charge_e": -0.89, "Löwdin_charge_e": -0.65, "O–Ru": {"length_Å": 2.015, "ICOHP_eV": -3.33, "ICOBI": 0.47}}], "lowest_and_highest_added_atom_over_the_starting_top_Å": [1.06, 1.06], "mean_distance_to_the_nearest_like_added_atom_Å": {"O": 3.38}, "the_surface's_atoms": [{"atoms": "6 Ru, bonded to 1 O of the added atoms", "rise_Å": 0.03, "Bader_charge_e": [-0.04, 0.25], "change_of_Löwdin_charge_e": 0.2, "size_of_the_Hirshfeld_moment_μB": [0.5, 0.32], "back_bonds_an_atom": {"before": 8.7, "kept": 8.7}, "kept_back_bonds": {"to": "Ru", "length_Å": [2.633, 2.653], "ICOHP_eV": [-1.61, -1.45], "ICOBI": [0.367, 0.329]}}], "broken_back_bonds_in_the_cell": 0, "the_cell's_net_and_summed_absolute_moments_μB": {"before": [-0.0, 13.8], "after": [-0.12, 13.2], "note": "6.7 of that last sum lies on the held atoms at the slab's back, and not in the modified layer."}}, "levels_eV": {"work_function_before_and_after": {"r²SCAN+rVV10": [4.86, 5.14], "RPBE": [4.57, 4.86], "rev-vdW-DF2": [5.01, 5.3]}, "its_change": {"r²SCAN+rVV10": 0.28, "RPBE": 0.29, "rev-vdW-DF2": 0.29}}, "other_structures": {"others_that_r²SCAN+rVV10_relaxed_to_within_0.01_to_0.2_eV_a_cell": 2}, "structure": {"about": "Relaxed in r²SCAN+rVV10, in Cartesian Å, and without its 32 deepest atoms.", "cell": [[10.788, 0.0, 0.0], [0.0, 8.504, 0.0], [0.0, 0.0, 27.0]], "added": ["O 4.08 2.12 10.70", "O 6.71 0.00 10.70"], "others": ["Ru 8.11 7.45 9.70", "Ru 2.68 3.18 9.70", "Ru 5.41 7.39 9.67", "Ru 5.38 3.24 9.67", "Ru 8.10 3.21 9.64", "Ru 2.69 7.42 9.64", "Ru 0.02 3.18 9.64", "Ru 10.77 7.45 9.64", "Ru 6.76 1.04 8.96", "Ru 4.02 1.08 8.96", "Ru 9.44 5.33 8.96", "Ru 1.34 5.30 8.96", "Ru 1.32 1.05 8.95", "Ru 9.47 1.08 8.95", "Ru 6.76 5.30 8.94", "Ru 4.03 5.33 8.94", "Ru 6.74 3.17 7.44", "Ru 4.04 7.46 7.44", "Ru 1.35 3.19 7.42", "Ru 9.44 7.44 7.42", "Ru 9.44 3.19 7.42", "Ru 1.35 7.44 7.42", "Ru 4.04 3.21 7.39", "Ru 6.75 7.42 7.39", "Ru 5.39 1.06 6.68", "Ru 8.09 1.05 6.66", "Ru 2.70 1.07 6.66", "Ru 0.00 5.31 6.65", "Ru 8.09 5.31 6.65", "Ru 2.69 5.32 6.65", "Ru 0.00 1.06 6.64", "Ru 5.39 5.31 6.64"]}, "notes_on_the_results": {"doubts": ["It's magnetic in r²SCAN+rVV10 (13.2 μB over all atoms) but hardly or not at all in RPBE, so that may be r²SCAN's known excess of magnetism.", "Of the starting surface: It's magnetic in r²SCAN+rVV10 (13.8 μB over all atoms) but hardly or not at all in RPBE, so that may be r²SCAN's known excess of magnetism."]}, "run_times": ["r²SCAN+rVV10 relaxation of the starting surface in our DFT code, with other functionals' single points (64 atoms): 5,924 s on 16 vCPUs (AMD EPYC).", "r²SCAN+rVV10 relaxations of a gas in our DFT code, with other functionals' single points, 5 runs (1 to 3 atoms): 29 to 800 s each on 8 vCPUs (AMD EPYC).", "relaxations with the treatment undone, on the learned potential PET-MAD-S (1.6): 33 s on 32 vCPUs (AMD EPYC).", "r²SCAN+rVV10 relaxations of the surfaces that products leave behind, in our DFT code, with other functionals' single points, 2 runs (63 to 65 atoms): 2,002 to 2,504 s each on 32 vCPUs (AMD EPYC).", "basin hopping on the learned potentials PET-MAD-XS and PET-MAD-S (1.6), 2 runs (66 atoms): 663 to 949 s each on 16 vCPUs (AMD EPYC, Intel Xeon).", "r²SCAN+rVV10 relaxations of a coverage's candidates in our DFT code, with other functionals' single points (66 atoms): 6,142 s on 32 vCPUs (AMD EPYC).", "relaxations with a learned potential, and not DFT (66 atoms): 1 s on one shared H100."]}